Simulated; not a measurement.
{"formula": "NbIrGe", "space_group": "F-43m", "property": "Seebeck coefficient against doping and temperature", "of": {"carriers": "electrons"}, "method": {"name": "Boltzmann equation at a constant relaxation time, on HSE06's bands with spin–orbit coupling, as our own script fitted them to its levels and r²SCAN's", "program": "The DFT code and BoltzTraP2 26.3.1", "known_error": "In our tests on 16 doped crystals with gaps under 1 eV in r²SCAN, it missed 66 measured coefficients by 20 μV/K in the median, and nine in ten by under 70."}, "notes": ["BoltzTraP2 interpolated the bands from 137 k-points that symmetry leaves distinct, and misses further points near the edges by about 1 meV.", "In an intermetallic compound of a transition metal, HSE06 can make the gap far too wide.", "Each mass is that of one parabolic band with as many electrons and the same conductivity or Seebeck coefficient.", "While one sign of carrier conducts, the coefficient depends on how the relaxation time changes with energy, and not on its length. The second set of values has scattering in proportion to the density of states, which in doped crystals missed measurements by more, nearly always falling short, and sometimes had the wrong sign.", "Doping only moves the Fermi level in the static crystal's bands, which is crude at 10²¹ per cm³. Phonon drag and polarons are left out, and whether the crystal can be so doped or so heated isn't calculated.", "The remaining notes are on the crystal's structure and ground state.", "In an intermetallic compound, boride, carbide or silicide of a transition metal, the gap in r²SCAN can be too wide as well as too narrow."], "structure": {"cell": {"a": 5.987}, "sites": [["Nb", "4a", 0, 0, 0], ["Ir", "4c", 0.25, 0.25, 0.25], ["Ge", "4b", 0.5, 0.5, 0.5]], "relaxed_in": "r²SCAN", "starting_structure": "a calculated one from the Alexandria database"}, "values": {"net_doping_per_cm3": [1e+18, 1e+19, 1e+20, 1e+21], "seebeck_coefficient_microvolt_per_K": {"300 K": [-428, -236, -83, -27], "600 K": [-522, -326, -148, -59], "900 K": [-579, -385, -200, -91]}, "seebeck_coefficient_with_scattering_by_density_of_states_microvolt_per_K": {"300 K": [-374, -187, -49, 4], "600 K": [-465, -270, -98, 3], "900 K": [-517, -320, -136, -5]}, "conductivity_over_relaxation_time_1e18_per_ohm_m_s": {"300 K": [0.1, 1.0, 9.2, 65], "600 K": [0.094, 0.93, 8.8, 64], "900 K": [0.087, 0.86, 8.2, 62]}, "undoped_seebeck_coefficient_microvolt_per_K": {"900 K": -316}, "undoped_seebeck_coefficient_with_scattering_by_density_of_states_microvolt_per_K": {"900 K": -701}, "undoped_conductivity_over_relaxation_time_1e18_per_ohm_m_s": {"900 K": 0.007}, "undoped_carriers_of_each_sign_per_cm3": {"900 K": 5.9e+16}, "fermi_level_above_the_conduction_band_bottom_eV": {"300 K": [-0.06, 0.0, 0.12, 0.46], "600 K": [-0.18, -0.06, 0.1, 0.44], "900 K": [-0.33, -0.15, 0.06, 0.41]}, "conductivity_mass_in_electron_masses": {"300 K": [0.28, 0.28, 0.31, 0.43], "600 K": [0.3, 0.3, 0.32, 0.44], "900 K": [0.33, 0.33, 0.34, 0.46]}, "seebeck_mass_in_electron_masses": {"300 K": [0.6, 0.6, 0.63, 0.91], "600 K": [0.62, 0.62, 0.64, 1.0], "900 K": [0.66, 0.66, 0.69, 1.1]}, "highest_power_factor_over_relaxation_time_1e10_W_per_m_K2_s": {"300 K": 7.0, "600 K": 23, "900 K": 51}, "doping_at_that_power_factor_per_cm3": {"300 K": 4e+19, "600 K": 1e+21, "900 K": 1e+21}, "seebeck_coefficient_at_that_power_factor_microvolt_per_K": {"300 K": -134, "600 K": -59, "900 K": -91}, "with_a_coefficient_of_at_least_100_microvolt_per_K": {"highest_power_factor_over_relaxation_time_1e10_W_per_m_K2_s": {"600 K": 19, "900 K": 44}, "doping_at_that_power_factor_per_cm3": {"600 K": 1e+20, "900 K": 7e+20}, "seebeck_coefficient_at_that_power_factor_microvolt_per_K": {"600 K": -133, "900 K": -100}}, "gap_of_these_bands_eV": 1.27}, "ground_state": {"method": "r²SCAN", "program": "dft", "energy_above_hull_meV_per_atom": 0, "magnetic_order": "none"}, "notes_on_the_results": {"notes": ["The bands are r²SCAN's, corrected by a fit to HSE06's own levels at 58 k-points. Near the edges the fit misses a point that is left out of it by about 3 meV, on average.", "The bands have a gap of 1.27 eV, against a gap of 0.82 eV in r²SCAN with spin–orbit coupling.", "Within 0.3 eV of their bottom, the conduction bands have minima at X (3 valleys). Valleys with a barrier of under 15 meV between them count as one.", "The undoped values hang on the gap, and the coefficient above all on the assumption that electrons and holes have the same relaxation time. At 900 K they hold only for a perfect crystal, since a real one's defects can outnumber so few carriers. At 300 and 600 K the gap is too wide for the sums to give them.", "The highest power factor is sought among the dopings of 10¹⁷ to 10²¹ per cm³ that give the coefficient the carriers' own sign, and leave the Fermi level within 0.5 eV of the gap. At 600 and 900 K it is still rising at one of those limits. At 600 and 900 K its coefficient is under 100 μV/K in size, so the carriers' own conduction of heat would leave a poor thermoelectric."]}, "run_times": {"this_property": ["r²SCAN+SOC single point with band energies, 4 runs (3 atoms, 7×7×7 k-mesh): from 15 s (bands at 10 k-points) to 38 s (bands at 110 k-points) on 4 vCPUs (Intel Xeon), summing to 92 s.", "Gaussian-process model of a hybrid's correction to the bands, 3 runs: 1 to 2 s each on 4 vCPUs (AMD EPYC), summing to 4 s.", "HSE06+SOC single point with band energies, 2 runs (3 atoms, 5×5×5 k-mesh, light settings): 28 s (bands at 20 k-points) and 38 s (bands at 28 k-points) on 16 vCPUs (Intel Xeon).", "BoltzTraP2, band interpolation and Boltzmann transport (3 atoms, 10 bands, 137 irreducible k-points): 9 s on 4 vCPUs (AMD EPYC).", "BoltzTraP2, band interpolation and search for valleys (3 atoms, 10 bands, 137 irreducible k-points): 4 s on 4 vCPUs (AMD EPYC).", "Together these used 25 vCPU-minutes."]}}